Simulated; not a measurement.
{"title": "The residual resistivity of NiAl (CsCl type) with Zr on sites of Al, 6.1 for each 100 of all its sites, which is 12% of its Al sites", "composition, at.%": {"Ni": 50.0, "Al": 43.9, "Zr": 6.1}, "the perfect crystal": "NiAl (CsCl type), Pm-3m (221)", "series": ["The residual resistivity of NiAl (CsCl type) with Zr on sites of Al", "The residual resistivity of NiAl (CsCl type) with defects, about 6 for each 100 of all the crystal's sites", "The residual resistivity of aluminides with Zr on sites of Al, about 6 for each 100 of all the crystal's sites"], "method": "The Kubo–Greenwood formula, summed by our own script on the levels and velocities of plane-wave PAW DFT in VASP 6.6.1, in r²SCAN, PBEsol and LDA, all on structures that PBEsol relaxed at 400 eV on 2×2×2 k-points. Each method has one self-consistent run on each cell, on 8 other inequivalent k-points, at 400 eV, with a Gaussian smearing of 0.1 eV and the PBE PAW datasets Al, Ni and Zr_sv. These cells have no spin, since PBEsol, begun with parallel moments, had kept none over 0.15 μB by the end of its relaxation, though its iterations can lose weak ones. A periodic cell conducts perfectly by itself, so each one's conductivity, as a mean over directions, was summed with an added scattering rate η of 0.1 to 0.5 eV (a Lorentzian's half width), and fitted to 1/(ρ + aη) + cη. The result is the cells' mean ρ, and the extrapolation is our own. The atoms are at rest, so it leaves out phonons, as well as grain boundaries, surfaces, spin–orbit coupling and localisation beyond the cell.", "structures found by": "Three supercells of different shapes each had 106 Ni and 106 Al sites. In each, 13 random Al atoms were replaced by Zr. Each cell was shaken and relaxed on the learned potential PET-MAD, and PBEsol then relaxed its atoms and its cell. The disorder is frozen in, and wasn't annealed. We didn't calculate whether the crystal would hold so much, or would hold it in this form, so a real film may instead have other defects, clusters or a second phase.", "our tests": "We compared about 680 of our results with about 3 defects for each 100 sites, in PBEsol, with the dilute limit by another method and program, which they needn't match exactly. In hosts with ample carriers, about 530 defects with no spin gave a median of 0.99 times that limit, with four fifths between 0.78 and 1.22 times, and all between 0.3 and 2.5. Another 70 weak scatterers, whose limit is under 5 µΩ·cm, gave 0.8 to 2.3 times, and 34 that were run with spin 0.2 to 1.9. In semimetals and other hosts with few carriers, 46 gave 0.1 to 3.3 times. That leaves out the cases that we call unresolved and ten whose guests lay in another place, and no larger amount was compared. The functionals share these errors, so their spread is no bound on them.", "lab check": "This method narrowly passed its lab check on crystals. r²SCAN (or PBEsol, for three with moments) was off by a factor of 1.32 on average, where our limit for passing is 1.35, against the measured residual resistivities of 21 crystals with 2 to 26% of vacancies or solutes. It gave 0.6 to 1.3 times the measured value, but 3.5 times for one nitride whose perfect crystal is unstable. It put in the right order all ten pairs that differ only in amount, and whose measured values differ by over 20%. None had interstitials or exchanged atoms, and none was of NiAl, TiN, Ru, Mo, Rh or Ir.", "results": {"r²SCAN": {"the residual resistivity, in µΩ·cm": 48.6, "the same from each cell alone, µΩ·cm": [48.2, 42.4, 55.1], "the same from η of 0.2 to 0.6 eV, µΩ·cm": 52.0, "the same for the perfect crystal, which should give zero, µΩ·cm": 0.3, "states at the Fermi level, per eV and atom": 0.41, "the perfect crystal's states there": 0.38}, "PBEsol": {"the residual resistivity, in µΩ·cm": 49.4, "the same from each cell alone, µΩ·cm": [48.5, 43.8, 55.8], "the same from η of 0.2 to 0.6 eV, µΩ·cm": 52.8, "the same for the perfect crystal, which should give zero, µΩ·cm": 0.3, "states at the Fermi level, per eV and atom": 0.43, "the perfect crystal's states there": 0.39}, "LDA": {"the residual resistivity, in µΩ·cm": 49.8, "the same from each cell alone, µΩ·cm": [49.0, 44.1, 56.4], "the same from η of 0.2 to 0.6 eV, µΩ·cm": 53.1, "the same for the perfect crystal, which should give zero, µΩ·cm": 0.3, "states at the Fermi level, per eV and atom": 0.43, "the perfect crystal's states there": 0.39}}, "the methods' range, as % of their mean": 2, "the resistivity over the number of defects for each 100 of all the sites, µΩ·cm": {"r²SCAN": 7.9, "PBEsol": 8.1, "LDA": 8.1}, "each element's rough share of the states at the Fermi level within the atoms' spheres, in r²SCAN, %": {"Ni": 85, "Al": 7, "Zr": 8}, "the relaxed cells, in PBEsol": {"density, g/cm³": 6.32, "the perfect crystal's density, g/cm³": 6.1, "swelling over the perfect crystal with as many sites, % by volume (unsure by 0.5 points or more)": 5.4, "the largest principal strain of any cell against the perfect crystal, at equal volumes, % (unsure by up to 2 points)": 0.6, "rms move of the atoms from their sites, Å": 0.09, "shortest and typical distance from an atom of the first element to the nearest of the second, Å": {"Zr–Zr": [2.92, 3.65], "Zr–Al": [2.85, 2.9], "Zr–Ni": [2.52, 2.56], "Al–Al": [2.75, 2.84], "Al–Ni": [2.32, 2.46], "Ni–Ni": [2.67, 2.81]}}, "the first cell": {"vectors, Å": [[-0.003, -11.646, 5.827], [2.897, -5.805, -11.621], [14.552, 2.916, 2.915]], "atoms, Å": [["Al", 4.28, -10.12, -7.22], ["Al", 4.36, -16.0, -4.31], ["Al", 4.3, -13.1, -4.32], ["Al", 4.35, -13.07, -1.47], ["Al", 4.31, -10.15, -4.32], ["Al", 4.31, -10.14, -1.48], ["Al", 4.39, -10.25, 1.4], ["Al", 4.47, -10.28, 4.52], ["Al", 4.27, -7.31, -7.18], ["Al", 4.31, -7.26, -4.35], ["Al", 4.32, -7.25, -1.51], ["Al", 4.4, -7.24, 4.41], ["Al", 4.28, -4.4, -7.25], ["Al", 4.27, -4.36, -4.37], ["Al", 4.34, -4.39, -1.52], ["Al", 7.29, -10.15, -7.16], ["Al", 4.28, -13.1, 1.44], ["Al", 4.38, -1.49, -1.41], ["Al", 4.4, -1.41, 1.52], ["Al", 7.26, -16.09, -4.25], ["Al", 7.27, -13.11, -1.46], ["Al", 7.28, -10.11, -4.32], ["Al", 7.25, -10.17, -1.49], ["Al", 7.24, -10.13, 1.39], ["Al", 7.29, -10.28, 4.39], ["Al", 7.28, -7.25, -7.2], ["Al", 7.25, -7.31, -4.37], ["Al", 7.27, -7.25, -1.48], ["Al", 7.24, -7.23, 1.43], ["Al", 10.22, -13.05, -4.25], ["Al", 7.29, -4.35, -7.29], ["Al", 7.28, -4.36, -1.43], ["Al", 7.31, -4.37, 1.48], ["Al", 10.24, -10.13, -7.22], ["Al", 7.27, -1.46, -1.44], ["Al", 7.3, -1.51, 1.51], ["Al", 10.26, -7.3, -7.24], ["Al", 10.2, -4.4, -10.08], ["Al", 10.22, -13.1, -1.44], ["Al", 10.22, -10.14, -4.37], ["Al", 10.22, -10.17, 1.44], ["Al", 10.22, -7.26, -4.34], ["Al", 10.23, -7.21, -1.43], ["Al", 10.19, -7.25, 1.44], ["Al", 10.23, -7.2, 4.37], ["Al", 13.11, -13.08, -4.34], ["Al", 10.25, -4.38, -7.24], ["Al", 10.25, -4.38, -4.36], ["Al", 10.22, -4.42, -1.45], ["Al", 10.2, -4.35, 1.44], ["Al", 10.2, -4.36, 4.37], ["Al", 10.24, -1.45, -4.43], ["Al", 10.2, -1.47, 1.49], ["Al", 13.12, -7.27, -7.25], ["Al", 10.2, 1.39, 1.52], ["Al", 13.06, -13.09, -1.43], ["Al", 13.11, -10.12, -4.33], ["Al", 13.16, -10.15, -1.43], ["Al", 13.09, -10.13, 1.46], ["Al", 13.13, -10.16, 4.36], ["Al", 13.13, -7.24, -4.35], ["Al", 13.1, -7.25, -1.44], ["Al", 13.13, -7.21, 1.47], ["Al", 13.04, -7.26, 4.35], ["Al", 13.09, -7.23, 7.26], ["Al", 13.12, -4.38, -7.25], ["Al", 13.1, -4.4, -4.35], ["Al", 13.08, -4.36, -1.45], ["Al", 13.09, -4.35, 1.45], ["Al", 13.06, -4.33, 4.34], ["Al", 15.95, -10.13, -4.3], ["Al", 13.12, -1.47, -4.35], ["Al", 13.14, -1.44, -1.47], ["Al", 13.06, -1.47, 1.44], ["Al", 13.07, -1.44, 4.35], ["Al", 13.08, 1.45, 1.47], ["Al", 15.95, -4.41, -7.25], ["Al", 15.99, -10.13, -1.41], ["Al", 15.98, -10.15, 1.47], ["Al", 1.44, -13.1, 1.46], ["Al", 15.96, -7.27, -4.31], ["Al", 15.96, -7.26, -1.41], ["Al", 1.41, -10.17, -1.5], ["Al", 1.4, -10.26, 4.43], ["Al", 15.96, -4.38, -4.33], ["Al", 15.96, -4.34, -1.44], ["Al", 1.39, -7.25, -1.5], ["Al", 1.38, -7.2, 1.4], ["Al", 15.96, -1.44, -4.28], ["Al", 1.42, -4.33, -4.38], ["Al", 1.4, -4.37, -1.51], ["Al", 1.37, -4.4, 1.44], ["Al", 1.42, -1.44, -1.53], ["Ni", 17.35, -8.68, -5.8], ["Ni", 14.5, 2.87, 2.85], ["Ni", 2.85, -14.52, -5.79], ["Ni", 2.88, -14.52, -2.81], ["Ni", 2.86, -11.59, -5.76], ["Ni", 2.88, -11.61, -2.89], ["Ni", 2.9, -11.65, -0.07], ["Ni", 2.97, -11.67, 2.99], ["Ni", 2.8, -8.76, -8.65], ["Ni", 2.83, -8.73, -5.74], ["Ni", 2.85, -8.7, -2.94], ["Ni", 2.85, -8.68, -0.18], ["Ni", 3.12, -8.98, 3.15], ["Ni", 2.85, -5.85, -8.59], ["Ni", 2.83, -5.83, -5.78], ["Ni", 2.84, -5.81, -2.95], ["Ni", 2.83, -5.8, -0.11], ["Ni", 2.87, -5.64, 2.98], ["Ni", 2.86, -2.88, -5.84], ["Ni", 2.87, -2.9, -2.92], ["Ni", 2.84, -2.92, -0.17], ["Ni", 2.94, -0.04, -0.01], ["Ni", 5.82, -14.7, -5.78], ["Ni", 5.74, -14.6, -2.84], ["Ni", 5.75, -11.5, -5.75], ["Ni", 5.74, -11.58, -2.88], ["Ni", 5.76, -11.61, -0.09], ["Ni", 5.75, -11.66, 2.94], ["Ni", 5.8, -8.69, -8.52], ["Ni", 5.77, -8.7, -5.75], ["Ni", 5.78, -8.7, -2.92], ["Ni", 5.81, -8.72, -0.1], ["Ni", 5.81, -8.88, 2.96], ["Ni", 5.91, -8.88, 5.94], ["Ni", 5.8, -5.84, -8.59], ["Ni", 5.71, -5.86, -5.83], ["Ni", 5.76, -5.86, -2.91], ["Ni", 5.82, -5.82, -0.06], ["Ni", 5.85, -5.71, 2.95], ["Ni", 5.69, -2.93, -5.88], ["Ni", 5.72, -2.91, -2.89], ["Ni", 5.89, -2.88, -0.01], ["Ni", 5.86, -2.87, 2.99], ["Ni", 5.88, -0.07, 0.09], ["Ni", 8.79, -14.6, -2.85], ["Ni", 8.76, -11.53, -5.76], ["Ni", 8.73, -11.6, -2.89], ["Ni", 8.73, -11.62, -0.03], ["Ni", 8.73, -11.56, 2.84], ["Ni", 8.77, -8.67, -5.78], ["Ni", 8.73, -8.64, -2.92], ["Ni", 8.69, -8.65, -0.02], ["Ni", 8.72, -8.71, 2.76], ["Ni", 8.73, -8.76, 6.03], ["Ni", 8.79, -5.86, -8.64], ["Ni", 8.83, -5.86, -5.85], ["Ni", 8.77, -5.85, -2.89], ["Ni", 8.75, -5.81, 0.01], ["Ni", 8.79, -5.79, 2.88], ["Ni", 8.82, -2.95, -5.88], ["Ni", 8.77, -3.02, -2.91], ["Ni", 8.72, -2.95, 0.06], ["Ni", 8.79, -2.92, 2.93], ["Ni", 8.69, -0.02, 0.11], ["Ni", 11.67, -14.57, -2.85], ["Ni", 11.71, -11.58, -5.74], ["Ni", 11.74, -11.61, -2.91], ["Ni", 11.72, -11.64, 0.03], ["Ni", 11.73, -11.63, 2.87], ["Ni", 11.7, -8.69, -5.79], ["Ni", 11.72, -8.65, -2.94], ["Ni", 11.72, -8.64, 0.05], ["Ni", 11.68, -8.65, 2.86], ["Ni", 11.68, -8.7, 5.89], ["Ni", 11.66, -5.85, -8.66], ["Ni", 11.69, -5.84, -5.82], ["Ni", 11.69, -5.83, -2.91], ["Ni", 11.67, -5.81, 0.02], ["Ni", 11.64, -5.78, 2.87], ["Ni", 11.62, -5.76, 5.84], ["Ni", 11.69, -2.94, -5.82], ["Ni", 11.72, -2.94, -2.94], ["Ni", 11.68, -2.95, 0.02], ["Ni", 11.64, -2.92, 2.91], ["Ni", 11.71, 0.01, 0.04], ["Ni", 11.64, -0.04, 2.92], ["Ni", 14.49, -14.57, -2.92], ["Ni", 14.5, -11.59, -2.9], ["Ni", 14.51, -11.59, 0.08], ["Ni", 14.54, -11.6, 2.91], ["Ni", 14.54, -8.7, -5.8], ["Ni", 14.54, -8.68, -2.87], ["Ni", 14.54, -8.69, 0.03], ["Ni", 14.54, -8.71, 2.89], ["Ni", 14.49, -8.74, 5.85], ["Ni", 14.53, -5.84, -5.79], ["Ni", 14.53, -5.81, -2.87], ["Ni", 14.52, -5.78, -0.02], ["Ni", 14.5, -5.76, 2.88], ["Ni", 14.37, -5.76, 5.79], ["Ni", 14.49, -2.95, -5.76], ["Ni", 14.54, -2.93, -2.89], ["Ni", 14.51, -2.9, -0.02], ["Ni", 14.47, -2.87, 2.86], ["Ni", 14.53, 0.0, -0.01], ["Ni", 14.5, -0.04, 2.83], ["Zr", 4.29, -7.35, 1.51], ["Zr", 4.33, -4.26, 1.43], ["Zr", 7.24, -13.11, -4.36], ["Zr", 7.31, -7.31, 4.41], ["Zr", 7.25, -4.44, -4.39], ["Zr", 7.24, -13.08, 1.44], ["Zr", 10.24, -10.12, -1.45], ["Zr", 10.19, -10.09, 4.39], ["Zr", 10.2, -1.48, -1.47], ["Zr", 15.97, -13.1, -1.4], ["Zr", 1.48, -10.12, 1.5], ["Zr", 4.39, -13.12, -7.29], ["Zr", 4.34, -7.3, -10.15]]}, "run_times": ["relaxations with the learned potential PET-MAD, and not DFT, 4 runs (212 atoms): 32 to 51 s each on 4 vCPUs (AMD EPYC).", "PBEsol test for moments, in VASP, 4 runs (212 atoms): 1,542 to 2,657 s each on 32 vCPUs (AMD EPYC, Intel Xeon).", "PBEsol relaxation, in VASP, 6 runs (212 atoms): 535 to 5,679 s each on 32 vCPUs (AMD EPYC, Intel Xeon).", "r²SCAN single point with optical matrix elements, in VASP, 6 runs (212 atoms): 2,448 to 6,247 s each on 32 vCPUs (AMD EPYC, Intel Xeon).", "PBEsol single point with optical matrix elements, in VASP, 6 runs (212 atoms): 1,692 to 4,503 s each on 32 vCPUs (AMD EPYC).", "LDA single point with optical matrix elements, in VASP, 6 runs (212 atoms): 1,559 to 3,398 s each on 32 vCPUs (AMD EPYC)."]}